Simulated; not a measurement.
{"formula": "ScNiB4", "space_group": "Pbam", "property": "orbital make-up of the electronic states", "method": {"name": "r²SCAN, with Löwdin's projections of the states", "program": "our DFT code", "known_error": "In our tests on 61 crystals, our DFT code and VASP agreed within 0.05 eV on a centre and 1 point on a share nine times in ten, but another choice of orbitals often changes a share by 10 to 60% of itself, and typically moves a centre by 0.1 eV, or by 0.3 for an early metal's d and 0.7 for a metal's p."}, "notes": ["Our DFT code projects the states on free atoms' orbitals, made orthogonal by Löwdin's method, and our own script averages over energy, so counts and shares are approximate.", "A shell's centre is the mean energy of the middle 80% of its filled states, over all its element's atoms, and its marks are the means around their 10% and 90% points. Its count includes its share of the bonds, so a formally empty shell has one too.", "Energies are from the Fermi level, and states are counted down to −12 eV, or −17 for Sc 3d and B 2p. A shell may have gaps between its marks, so its centre is a mean and needn't be a level. Weight in a distant band can pull a mark far out, and the centre too.", "Densities of states are of both spins, and are converged to about 5%, except beside narrow peaks and in dips. Those at the Fermi level are averaged over about 0.1 eV, so beside a steep edge they take in its tail.", "The rest of the states lies in shells that aren't named, such as most elements' outer s, or in no orbital, as between the atoms. Most metals' empty p shells aren't projected on, so their neighbours' counts and shares take in part of that weight.", "The d shell of Sc is wide enough to take in part of the neighbours' states, so its weight in the filled states and at the Fermi level can be too high."], "values": {"filled_shells": {"Sc 3d": {"electrons_per_atom": 1.8, "centre_eV": -3.67, "lower_mark_eV": -9.0, "upper_mark_eV": -0.6}, "Ni 3d": {"electrons_per_atom": 8.6, "centre_eV": -3.15, "lower_mark_eV": -5.4, "upper_mark_eV": -1.2}, "B 2p": {"electrons_per_atom": 2.6, "centre_eV": -5.09, "lower_mark_eV": -10.1, "upper_mark_eV": -1.7}}, "states_at_the_fermi_level_per_eV_per_atom": 0.3, "mean_states_per_eV_per_atom_in_ranges_from_the_fermi_level": {"−1.5 to 0 eV": 0.27, "−0.3 to 0 eV": 0.28, "0 to 0.3 eV": 0.34, "0 to 1.5 eV": 0.25}, "shares_at_the_fermi_level_percent": {"Ni 3d": 36, "B 2p": 36, "Sc 3d": 22, "the rest": 5}, "states_at_the_fermi_level_per_eV_per_atom_of_its_element": {"Sc 3d": 0.39, "Ni 3d": 0.65, "B 2p": 0.16}}, "structure": {"cell": {"a": 5.776, "b": 11.199, "c": 3.236}, "sites": [["Sc", "4g", 0.127, 0.1504, 0], ["Ni", "4g", 0.1346, 0.4116, 0], ["B", "4h", 0.0211, 0.6937, 0.5], ["B", "4h", 0.1159, 0.5488, 0.5], ["B", "4h", 0.1343, 0.9675, 0.5], ["B", "4h", 0.211, 0.8136, 0.5]], "relaxed_in": "r²SCAN", "starting_structure": "a calculated one from the Materials Project"}, "ground_state": {"method": "r²SCAN", "program": "our DFT code", "energy_above_hull_meV_per_atom": 0, "magnetic_order": "none"}, "notes_on_the_results": {"notes": ["Within 1.5 eV of the Fermi level the density of states, per eV and atom and averaged over about 0.1 eV, is highest (0.37) at +0.35 eV. It stays above half of that from −1.18 to +0.93 eV. Within 1.5 eV of the Fermi level it is lowest (0.13) at +1.05 eV."]}, "run_times": {"this_property": ["Our DFT code, r²SCAN single point with density of states (24 atoms, 264 k-points, 1,440-point k-mesh for the density of states): 73 s on 16 vCPUs (Intel Xeon)."]}}